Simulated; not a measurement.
{"series": "Capture at the levels of Ge_C–C_i in diamond", "what_changes": "the charge", "about": "These values are gathered from the members' own records, and the series may have further members that aren't given here. A pair of members is compared in the methods that have both. The methods disagree on it if two put it in opposite orders, each by more than any stated margin, and it's otherwise too close to tell if one is within that margin. Signs are counted likewise. A percentage is null where the mean size is within the margin. Agreement between methods doesn't show that they're right.", "quantities": [{"quantity": "the level above the valence band, in eV", "methods_and_checks": ["DFT, in supercells of 120 to 224 sites, with the screened hybrid HSE06, r²SCAN with 1/ε∞ of exact exchange (DD-r²SCAN), the middle-range hybrid HISS and plain r²SCAN. Each has its own band edges and its own curves, along the line between the two charges' minima. A small v is a vacancy. HSE06's levels passed their lab check, missing 55 measured ones, mostly in Si, Ge and GaN, by 0.13 eV on average (10% of the gap), while HISS's and r²SCAN's failed it. HSE06's differences within a host missed by 0.14 eV, nearly their own mean size, its only three in oxides were about 0.4 eV too shallow, and no gate oxide or silicon nitride was checked."], "members": [{"member": "(+1/0)", "note": "Its own record has further notes.", "HSE06": 0.96, "DD-r²SCAN": 0.96, "HISS": 1.15, "r²SCAN": 0.47}, {"member": "(0/-1)", "note": "Its own record has further notes.", "HSE06": 3.06, "DD-r²SCAN": 3.28, "HISS": 3.54, "r²SCAN": 2.6}], "agreement": {"margin": 0.03, "all methods": {"on_each_member's_sign": {"agree": 2, "disagree": 0}, "on_each_pair's_order": {"agree": 1, "disagree": 0}}, "DD-r²SCAN against HSE06": {"on_each_member's_sign": {"agree": 2, "disagree": 0}, "on_each_pair's_order": {"agree": 1, "disagree": 0}, "mean_difference": 0.11, "mean_absolute_difference_as_percent_of_the_mean_size": 5.5, "mean_absolute_difference_in_changes_between_members_as_percent_of_their_mean_size": 10.5}, "HISS against HSE06": {"on_each_member's_sign": {"agree": 2, "disagree": 0}, "on_each_pair's_order": {"agree": 1, "disagree": 0}, "mean_difference": 0.335, "mean_absolute_difference_as_percent_of_the_mean_size": 16.7, "mean_absolute_difference_in_changes_between_members_as_percent_of_their_mean_size": 13.8}, "r²SCAN against HSE06": {"on_each_member's_sign": {"agree": 2, "disagree": 0}, "on_each_pair's_order": {"agree": 1, "disagree": 0}, "mean_difference": -0.475, "mean_absolute_difference_as_percent_of_the_mean_size": 23.6, "mean_absolute_difference_in_changes_between_members_as_percent_of_their_mean_size": 1.4}}}, {"quantity": "the mean of the two charges' relaxation energies, in eV", "methods_and_checks": ["DFT, in supercells of 120 to 224 sites, with the screened hybrid HSE06, r²SCAN with 1/ε∞ of exact exchange (DD-r²SCAN), the middle-range hybrid HISS and plain r²SCAN. Each has its own band edges and its own curves, along the line between the two charges' minima. A small v is a vacancy. These missed their lab check: 20 in HSE06, mostly in GaN, were too large by 0.17 eV on average (53% of their mean), as an offset and not a factor, though changes within a host were good to 28%."], "members": [{"member": "(+1/0)", "note": "Its own record has further notes. In HSE06 Ge_C–C_i(+1) changes its electronic state on the way to the valence band, probably as its remaining electron hops to the carrier's atom.", "HSE06": 0.12, "DD-r²SCAN": 0.12, "HISS": 0.12, "r²SCAN": 0.12}, {"member": "(0/-1)", "note": "Its own record has further notes.", "HSE06": 0.48, "DD-r²SCAN": 0.53, "HISS": 0.58, "r²SCAN": 0.46}], "agreement": {"margin": 0.03, "all methods": {"on_each_member's_sign": {"agree": 2, "disagree": 0}, "on_each_pair's_order": {"agree": 1, "disagree": 0}}, "DD-r²SCAN against HSE06": {"on_each_member's_sign": {"agree": 2, "disagree": 0}, "on_each_pair's_order": {"agree": 1, "disagree": 0}, "mean_difference": 0.025, "mean_absolute_difference_as_percent_of_the_mean_size": 8.3, "mean_absolute_difference_in_changes_between_members_as_percent_of_their_mean_size": 13.9}, "HISS against HSE06": {"on_each_member's_sign": {"agree": 2, "disagree": 0}, "on_each_pair's_order": {"agree": 1, "disagree": 0}, "mean_difference": 0.05, "mean_absolute_difference_as_percent_of_the_mean_size": 16.7, "mean_absolute_difference_in_changes_between_members_as_percent_of_their_mean_size": 27.8}, "r²SCAN against HSE06": {"on_each_member's_sign": {"agree": 2, "disagree": 0}, "on_each_pair's_order": {"agree": 1, "disagree": 0}, "mean_difference": -0.01, "mean_absolute_difference_as_percent_of_the_mean_size": 3.3, "mean_absolute_difference_in_changes_between_members_as_percent_of_their_mean_size": 5.6}}}]}